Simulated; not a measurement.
{"reaction": "Ti(NHtBu)(OMe)3 → Ti(OMe)3 + NHtBu", "what": "Loss of NHtBu from (tert-butylamido)trimethoxotitanium as a radical, in the gas", "ligands": {"NHtBu": "tert-butylamido", "OMe": "methoxo"}, "about": "Each species is calculated as one uncharged molecule in vacuum, in its lowest form found, whatever its form in a real solid, liquid or vapour. Molecules are chosen to fill series, and some have never been made.", "series": ["Loss of NHtBu from M(NHtBu)(OMe)3 as a radical, in the gas", "Loss of X from Ti(OMe)3X as a radical, in the gas", "Loss of NHtBu from Ti(NHtBu)Z3 as a radical, in the gas"], "method": {"program": "The DFT code, in Gaussian basis sets, with all electrons and scalar relativity (X2C).", "structures": "Shapes, conformers and spins were searched with the learned potential OrbMol-v2. The lowest few of each spin were then relaxed in PBE0-D3(BJ), which also gave the harmonic vibrations. That used x2c-TZVPPall on C and H, and the energies' basis on other atoms.", "energies": "Single points on those structures, each with a search for lower electronic states, in x2c-TZVPPall (quadruple zeta from K on) with added diffuse functions, and with no counterpoise correction. Open shells are unrestricted, and so is a singlet where that lowers it. Each species has the spin that is lowest in ωB97M-V, which is the main method. ωB97M(2) is a double hybrid. Its second-order term can fail badly for a partly filled d shell, above all in the first row.", "CCSD(T)": "On restricted Hartree–Fock orbitals, in x2c-TZVPPall, plus MP2's change on going to x2c-QZVPPall with added diffuse functions. Hf to Hg instead have cc-pwCVTZ-PP and cc-pwCVQZ-PP, with core potentials. The valence is correlated, with any shells just under it, and the rest is frozen. It isn't extrapolated to a complete basis.", "thermal_terms": "An ideal gas at 1 bar, of rigid rotors with PBE0-D3(BJ)'s unscaled harmonic vibrations. The entropy of modes under about 100 cm⁻¹ is damped by Grimme's formula. Only one conformer counts, so entropies and free energies of floppy molecules are rough. All the methods share these terms, and the spin–orbit shift.", "charges_and_bond_orders": "Intrinsic charges and spin populations come from the DFT code's own form of intrinsic atomic orbitals, and bond orders are Wiberg–Mayer indices in similar orbitals.", "spin_orbit_coupling": "Only degenerate radicals' first-order lowering is counted, from their PBE0 orbitals, or for a free atom from the DFT code's built-in PBE atom."}, "check_against_measurements": "This reaction counts as unchecked, as the check had too few cases like it. On 30 measured transition metals' bond enthalpies (nearly all to F, Cl or methyl, and none of them to Zr or Hf), ωB97M-V is off by a mean of 18 kJ/mol (4.8%), and passes the marks that were set beforehand.", "check_of_the_search": "Of 139 random reactions that were searched again, with 2.5 times the effort and other random starts, 0 of 263 species and 2 of 32 saddles came out over 4 kJ/mol lower. The largest fall in a barrier was 41 kJ/mol (13%). The reaction enthalpies moved by a mean of 0.1 kJ/mol (0.04%). That leaves out 1 whose repeat hadn't ended.", "products_less_reactants": {"enthalpy_at_298_K_kJ_per_mol": {"ωB97M-V": 307.4, "PBE0-D3(BJ)": 309.2, "r²SCAN-D4": 323.8, "ωB97M(2)": 325.5, "CCSD(T)": 331.2}, "agreement": "The 5 values agree on its sign. They span 24 kJ/mol, or 8% of ωB97M-V's.", "its_parts_kJ_per_mol": {"ωB97M-V electronic energy": 317.1, "spin–orbit shift": 0.0, "PBE0-D3(BJ) zero-point energy": -11.4, "heating to 298 K": 1.7}, "PBE0-D3(BJ)_entropy_at_298_K_J_per_mol_K": 204, "ωB97M-V_Gibbs_energy_at_1_bar_kJ_per_mol": {"298 K": 247, "500 K": 203, "700 K": 159}, "D3(BJ)_dispersion's_part_of_PBE0's_value_kJ_per_mol": 22.3}, "the_broken_bond_in_PBE0-D3(BJ)": {"ligand": "NHtBu", "distances_Å": {"Ti–N": 1.889}, "bond_order": 1.02, "relaxed_force_constant_N_per_m": 319, "ligand's_intrinsic_charge_e": -0.32, "ligand's_Bader_charge_e": -0.5, "electronic_energy_to_part_the_unrelaxed_fragments_kJ_per_mol": 374, "their_relaxation_afterwards_kJ_per_mol": {"the rest": -52, "the ligand": -3}}, "ceilings_on_the_rate": {"method": "A rough ceiling, as no path was searched: the equilibrium constant, times the rate at which the two products would rejoin if every collision of hard spheres 5 Å across did so, and at most kT/h. A barrier to rejoining, a change of spin or the need to line up makes the real rate lower, perhaps by powers of ten. It's the forward rate alone, in the high-pressure limit, so a small molecule at a reactor's pressure can be far slower, and a surface far faster. The rates aren't checked against measurements, and an error of 10 kJ/mol changes one 8-fold at 300 °C. The methods share their entropies, whose error can be tenfold too, and isn't in the spread.", "200 °C": {"log10_of_the_rate_per_s": {"ωB97M-V": -13.3, "PBE0-D3(BJ)": -13.5, "r²SCAN-D4": -15.1, "ωB97M(2)": -15.3, "CCSD(T)": -15.9}, "spread_across_methods_in_powers_of_ten": 2.6, "in_ωB97M-V": {"set_by": "the products' parting", "ΔH_kJ_per_mol": 306, "log10_of_the_prefactor_of_exp(−ΔH/RT)_per_s": 20.5}}, "300 °C": {"log10_of_the_rate_per_s": {"ωB97M-V": -7.3, "PBE0-D3(BJ)": -7.5, "r²SCAN-D4": -8.8, "ωB97M(2)": -9.0, "CCSD(T)": -9.5}, "spread_across_methods_in_powers_of_ten": 2.2, "in_ωB97M-V": {"set_by": "the products' parting", "ΔH_kJ_per_mol": 305, "log10_of_the_prefactor_of_exp(−ΔH/RT)_per_s": 20.4}}, "400 °C": {"log10_of_the_rate_per_s": {"ωB97M-V": -3.2, "PBE0-D3(BJ)": -3.3, "r²SCAN-D4": -4.4, "ωB97M(2)": -4.6, "CCSD(T)": -5.0}, "spread_across_methods_in_powers_of_ten": 1.8, "in_ωB97M-V": {"set_by": "the products' parting", "ΔH_kJ_per_mol": 303, "log10_of_the_prefactor_of_exp(−ΔH/RT)_per_s": 20.4}}}, "species": [{"species": "Ti(NHtBu)(OMe)3", "name": "(tert-butylamido)trimethoxotitanium", "formula": "C7H19NO3Ti", "spin": "singlet", "starts_relaxed": {"by the learned potential": 40, "by DFT, until clearly higher": 2}, "in_PBE0-D3(BJ)": {"bonds_to_the_centre": [{"ligand": "NHtBu", "count": 1, "distances_Å": {"Ti–N": 1.889}, "bond_order": 1.02, "relaxed_force_constant_N_per_m": 319, "ligand's_intrinsic_charge_e": -0.32}, {"ligand": "OMe", "count": 2, "distances_Å": {"Ti–O": 1.798}, "bond_order": 0.94, "relaxed_force_constant_N_per_m": 346, "ligand's_intrinsic_charge_e": -0.39}, {"ligand": "OMe", "count": 1, "distances_Å": {"Ti–O": 1.787}, "bond_order": 0.99, "relaxed_force_constant_N_per_m": 365, "ligand's_intrinsic_charge_e": -0.37}], "angles_degrees": {"N–Ti–O": [106, 109, 112], "O–Ti–O": [106, 111, 113]}, "centre's_charge_e": {"intrinsic": 1.46, "Bader": 2.28}, "dipole_moment_D": 0.41, "highest_filled_level_eV": -6.49, "orbital_gap_eV": 5.82, "zero_point_energy_kJ_per_mol": 689.2, "entropy_at_298_K_J_per_mol_K": 595, "strongest_harmonic_infrared_bands_[cm⁻¹,km/mol]": [[626, 318], [1169, 257], [1189, 384], [1198, 441], [1221, 383]], "atoms_Å": "Ti 0.000 0.000 0.000; C -0.958 1.820 2.547; C -1.940 1.952 1.390; C -3.294 1.373 1.801; C -2.101 3.427 1.024; N -1.419 1.224 0.243; H 0.024 2.210 2.269; H -0.845 0.774 2.839; H -1.312 2.378 3.415; H -4.010 1.451 0.979; H -3.188 0.318 2.059; H -3.707 1.904 2.662; H -2.787 3.541 0.181; H -2.501 3.999 1.864; H -1.138 3.854 0.738; H -2.006 1.360 -0.573; C 2.156 2.151 -0.058; O 1.555 0.902 0.030; H 2.911 2.264 0.727; H 2.652 2.273 -1.027; H 1.419 2.955 0.053; C -0.136 -1.793 -2.501; O -0.282 -0.749 -1.597; H -0.193 -2.764 -1.997; H -0.930 -1.749 -3.253; H 0.828 -1.727 -3.017; C 0.879 -1.634 2.395; O 0.095 -1.203 1.331; H 0.392 -1.402 3.349; H 1.025 -2.717 2.343; H 1.863 -1.150 2.385"}}, {"species": "Ti(OMe)3", "name": "trimethoxotitanium", "formula": "C3H9O3Ti", "spin": "doublet", "⟨S²⟩_in_ωB97M-V": 0.752, "starts_relaxed": {"by the learned potential": 32, "by DFT, until clearly higher": 1}, "in_PBE0-D3(BJ)": {"bonds_to_the_centre": [{"ligand": "OMe", "count": 3, "distances_Å": {"Ti–O": 1.791}, "bond_order": 0.95, "relaxed_force_constant_N_per_m": 405, "ligand's_intrinsic_charge_e": -0.42}], "angles_degrees": {"O–Ti–O": [120]}, "centre's_charge_e": {"intrinsic": 1.25, "Bader": 1.92}, "centre's_intrinsic_spin_population": 1.07, "dipole_moment_D": 0.03, "highest_filled_level_eV": -5.28, "orbital_gap_eV": 4.35, "zero_point_energy_kJ_per_mol": 325.9, "entropy_at_298_K_J_per_mol_K": 468, "strongest_harmonic_infrared_bands_[cm⁻¹,km/mol]": [[206, 29], [620, 308], [1226, 1595], [3004, 346], [3072, 224]], "atoms_Å": "Ti 0.000 0.000 0.000; C -2.949 -1.004 0.613; O -1.660 -0.564 0.366; H -2.949 -1.786 1.380; H -3.402 -1.415 -0.295; H -3.578 -0.181 0.968; C 1.342 -0.716 -2.787; O 0.753 -0.405 -1.573; H 0.824 -1.552 -3.268; H 2.392 -0.996 -2.649; H 1.306 0.144 -3.464; C 1.593 1.722 2.140; O 0.903 0.973 1.202; H 1.479 2.792 1.937; H 2.661 1.483 2.119; H 1.217 1.525 3.150"}}, {"species": "NHtBu", "name": "tert-butylaminyl radical", "formula": "C4H10N", "smiles": "CC(C)(C)[NH]", "spin": "doublet", "⟨S²⟩_in_ωB97M-V": 0.754}], "run_times": ["search over shapes, conformers and spins, with the learned potential OrbMol-v2, 3 runs (15 to 31 atoms): 44 to 370 s each on 4 vCPUs (AMD EPYC).", "PBE0-D3(BJ) relaxations and vibrations, in the DFT code (31 atoms): 570 s on 16 vCPUs (Intel Xeon).", "single points in four functionals, with PBE0's charges and bond orders, in the DFT code (31 atoms): 164 s on 16 vCPUs (AMD EPYC).", "PBE0-D3(BJ) relaxations and vibrations, in the DFT code (16 atoms): 177 s on 8 vCPUs (AMD EPYC).", "single points in four functionals, with PBE0's charges and bond orders, in the DFT code (16 atoms): 165 s on 8 vCPUs (AMD EPYC).", "PBE0-D3(BJ) relaxations and vibrations, in the DFT code (15 atoms): 48 s on 4 vCPUs (AMD EPYC).", "single points in four functionals, with PBE0's charges and bond orders, in the DFT code (15 atoms): 65 s on 4 vCPUs (AMD EPYC).", "CCSD(T) in a triple-zeta basis, and MP2 in a quadruple-zeta one, in the DFT code (31 atoms): 52 s on one H200.", "CCSD(T) in a triple-zeta basis, and MP2 in a quadruple-zeta one, in the DFT code, in which at least one calculation stopped for want of memory (16 atoms): 215 s on 16 vCPUs (AMD EPYC).", "CCSD(T) in a triple-zeta basis, and MP2 in a quadruple-zeta one, in the DFT code (16 atoms): 926 s on 32 vCPUs (AMD EPYC).", "CCSD(T) in a triple-zeta basis, and MP2 in a quadruple-zeta one, in the DFT code (15 atoms): 133 s on 16 vCPUs (AMD EPYC).", "PBE0-D3(BJ) single points of the two unrelaxed fragments, in the DFT code (16 atoms): 19 s on 8 vCPUs (AMD EPYC)."]}